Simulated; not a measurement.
{"formula": "Na2Ag2CdCl6", "space_group": "C2/m", "property": "refractive index and optical absorption", "method": {"name": "r²SCAN by independent particles, moved to HSE06's gap, without excitons, local fields, phonons or spin–orbit coupling", "program": "dft", "known_error": "In our tests on 54 crystals with direct gaps over 1.2 eV, it missed the refractive index measured below the gap by 3% on average, while Abbe numbers were about a quarter too high, and absorption near the edge was often only half the measured."}, "notes": ["The onsets share the error of HSE06's gap. In our tests on 80 compounds of Cu or Ag, HSE06 missed the measured gap by 0.35 eV on average, and was usually too narrow.", "The remaining notes are on the crystal's structure and ground state.", "r²SCAN puts Cu's and Ag's filled d levels too high, so such a compound's gap is typically 1 to 2 eV too narrow, and can close."], "values": {"refractive_index_at_long_wavelengths": 1.8, "electronic_permittivity": 3.25, "refractive_index_at_589_nm": 1.84, "refractive_index_at_589_nm_by_polarisation": {"at 15° from a": 1.83, "along b": 1.84, "at 34° from c": 1.84}, "birefringence_at_long_wavelengths": 0.012, "birefringence_at_589_nm": 0.016, "abbe_number": 33, "onset_of_direct_absorption_at_1_per_μm_eV": 4.4, "onset_above_band_gap_eV": 0.62, "onset_of_direct_absorption_at_10_per_μm_eV": 5.12, "direct_absorption_at_589_nm_per_μm": 0, "efficiency_of_an_ideal_solar_cell_0.5_μm_thick_by_direct_absorption_percent": 0.0}, "structure": {"cell": {"a": 6.878, "b": 11.796, "c": 6.681, "beta": 109.06}, "sites": [["Na", "4g", 0, 0.3362, 0], ["Ag", "4h", 0, 0.173, 0.5], ["Cd", "2a", 0, 0, 0], ["Cl", "4i", 0.2329, 0, 0.7645], ["Cl", "8j", 0.2316, 0.1641, 0.244]], "relaxed_in": "r²SCAN", "starting_structure": "a calculated one from the Alexandria database"}, "ground_state": {"method": "r²SCAN", "program": "dft", "energy_above_hull_meV_per_atom": 13, "magnetic_order": "none"}, "notes_on_the_results": {"notes": ["Every transition is moved up by 0.96 eV, which makes the least direct gap 4.01 eV, as in HSE06. The band gap in HSE06 is 3.78 eV, and without phonons nothing is absorbed between the two.", "The transition across r²SCAN's least direct gap, at Γ, is forbidden or nearly so: its Kane energy 2|p|²/m is under 0.01 eV. The first transition at that point whose mean Kane energy is 1 eV or more lies 1.46 eV higher.", "Direct absorption that is under 1 per μm, but can still matter in a thick piece, begins at the least direct gap of 4.01 eV.", "Some polarisation reaches 1 per μm at 4.32 eV, and at 4.88 eV all of them do, a spread of 0.56 eV. The first polarisation lies along b and the last at 34° from a, 90° apart.", "Up to 11 eV, the mean ε₂, smoothed by 0.1 eV, has a peak of 3.8 at 8.3 eV."]}, "run_times": {"this_property": ["HSE06 single point with band energies (11 atoms, 36 k-points, bands at 5 k-points): 38 s on 16 vCPUs (Intel Xeon).", "r²SCAN single point with independent-particle optics (11 atoms, 80 k-points, 107 bands, k·p interpolation between the k-points): 72 s on 4 vCPUs (Intel Xeon).", "r²SCAN single point with independent-particle optics (11 atoms, 80 k-points, 1 k-point for the optics, 22 empty bands): 22 s on 4 vCPUs (Intel Xeon).", "Together these used 16 vCPU-minutes."]}}